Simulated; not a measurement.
{"series": "A surface atom takes its neighbour's end group and leaves with two (the surface: Si(100)-(2×1), with one F on each dimer atom; the site: 1; the atom's end groups: F; the atom's bonds to the solid: 3; the group that moves: F)", "what_changes": "the dopant", "about": "These values are gathered from the members' own records, and the series may have further members that aren't given here. A pair of members is compared in the methods that have both. The methods disagree on it if two put it in opposite orders, each by more than any stated margin, and it's otherwise too close to tell if one is within that margin. Signs are counted likewise. A percentage is null where the mean size is within the margin. Agreement between methods doesn't show that they're right.", "quantities": [{"quantity": "the barrier from the lowest earlier minimum on the surface to the saddle, in eV", "methods_and_checks": ["Plane-wave PAW DFT on slabs in VASP 6.6.1, with no zero-point terms. A learned potential proposed the structures, r²SCAN+rVV10 converged them, and any other method is a single point on those. Against seven measured activation energies of eliminations from silanes, halodisilanes and germanes in the gas, r²SCAN+rVV10 with zero-point terms was off by 0.18 eV on average (8%), and missed our mark on the changes between like reactions (0.28 eV off, or about 100% of their mean size). On those molecules ωB97M-V (7%) and CCSD(T) (5%) met our marks. Taking SiF₂, SiCl₂, GeCl₂ or GeBr₂ out of a whole dimer on a perfect (100) terrace needed about twice the energy that their measured desorption temperatures imply (2.1 eV or 93% more, for an assumed prefactor of 10¹⁴ per second), which missed our mark, so a real face probably loses them by another route. These checks, and any counts of repeated searches, are from calculations in our DFT code, another code. The quickest 26 of 28 steps that were searched afresh in both codes had the same sort of outcome, though in one a search found only a part of the path. Their r²SCAN+rVV10 barriers and other energies differed by a mean 0.018 eV (under 2%), and by at most 0.05 eV but for two reaction energies (0.13 and 0.28 eV), whose searches probably found different products. The other 2 weren't compared. RPBE has no dispersion term, so can put a state that dispersion binds, as it does a large adsorbed molecule, far too high. The methods' agreement is therefore also counted without it. One dopant atom in so small a slab is very heavy doping (about 2% of its Si atoms), with no depletion layer. Where its carrier leaves the band for the reacting site, the k-mesh is coarse: in our DFT code a finer one lowered two such barriers on B-doped Si by 0.09 eV (6%). "], "members": [{"member": "As", "note": "Its own record lists a doubt. Its saddle is very loose, or another motion's.", "r²SCAN+rVV10": 3.92, "HSE06-D3(BJ)": 4.02, "rev-vdW-DF2": 3.26, "RPBE": 3.28}, {"member": "P", "note": "Its own record lists a doubt. Its saddle is very loose, or another motion's.", "r²SCAN+rVV10": 3.93, "HSE06-D3(BJ)": 4.05, "rev-vdW-DF2": 3.28, "RPBE": 3.31}], "agreement": {"margin": 0.03, "all methods but RPBE": {"on_each_member's_sign": {"agree": 2, "disagree": 0}, "on_each_pair's_order": {"agree": 0, "disagree": 0, "too_close_to_tell": 1}}, "all methods": {"on_each_member's_sign": {"agree": 2, "disagree": 0}, "on_each_pair's_order": {"agree": 0, "disagree": 0, "too_close_to_tell": 1}}, "HSE06-D3(BJ) against r²SCAN+rVV10": {"on_each_member's_sign": {"agree": 2, "disagree": 0}, "on_each_pair's_order": {"agree": 0, "disagree": 0, "too_close_to_tell": 1}, "mean_difference": 0.11, "mean_absolute_difference_as_percent_of_the_mean_size": 2.8, "mean_absolute_difference_in_changes_between_members_as_percent_of_their_mean_size": null}, "rev-vdW-DF2 against r²SCAN+rVV10": {"on_each_member's_sign": {"agree": 2, "disagree": 0}, "on_each_pair's_order": {"agree": 0, "disagree": 0, "too_close_to_tell": 1}, "mean_difference": -0.655, "mean_absolute_difference_as_percent_of_the_mean_size": 16.7, "mean_absolute_difference_in_changes_between_members_as_percent_of_their_mean_size": null}, "RPBE against r²SCAN+rVV10": {"on_each_member's_sign": {"agree": 2, "disagree": 0}, "on_each_pair's_order": {"agree": 0, "disagree": 0, "too_close_to_tell": 1}, "mean_difference": -0.63, "mean_absolute_difference_as_percent_of_the_mean_size": 16.1, "mean_absolute_difference_in_changes_between_members_as_percent_of_their_mean_size": null}}}, {"quantity": "the largest rise on the whole way from the reactants to the products, any desorption included, in eV", "methods_and_checks": ["Plane-wave PAW DFT on slabs in VASP 6.6.1, with no zero-point terms. A learned potential proposed the structures, r²SCAN+rVV10 converged them, and any other method is a single point on those. Against seven measured activation energies of eliminations from silanes, halodisilanes and germanes in the gas, r²SCAN+rVV10 with zero-point terms was off by 0.18 eV on average (8%), and missed our mark on the changes between like reactions (0.28 eV off, or about 100% of their mean size). On those molecules ωB97M-V (7%) and CCSD(T) (5%) met our marks. Taking SiF₂, SiCl₂, GeCl₂ or GeBr₂ out of a whole dimer on a perfect (100) terrace needed about twice the energy that their measured desorption temperatures imply (2.1 eV or 93% more, for an assumed prefactor of 10¹⁴ per second), which missed our mark, so a real face probably loses them by another route. These checks, and any counts of repeated searches, are from calculations in our DFT code, another code. The quickest 26 of 28 steps that were searched afresh in both codes had the same sort of outcome, though in one a search found only a part of the path. Their r²SCAN+rVV10 barriers and other energies differed by a mean 0.018 eV (under 2%), and by at most 0.05 eV but for two reaction energies (0.13 and 0.28 eV), whose searches probably found different products. The other 2 weren't compared. RPBE has no dispersion term, so can put a state that dispersion binds, as it does a large adsorbed molecule, far too high. The methods' agreement is therefore also counted without it. One dopant atom in so small a slab is very heavy doping (about 2% of its Si atoms), with no depletion layer. Where its carrier leaves the band for the reacting site, the k-mesh is coarse: in our DFT code a finer one lowered two such barriers on B-doped Si by 0.09 eV (6%). "], "members": [{"member": "As", "note": "Its own record lists a doubt.", "r²SCAN+rVV10": 4.32, "HSE06-D3(BJ)": 4.3, "rev-vdW-DF2": 3.62, "RPBE": 3.28}, {"member": "P", "note": "Its own record lists a doubt.", "r²SCAN+rVV10": 4.32, "HSE06-D3(BJ)": 4.3, "rev-vdW-DF2": 3.62, "RPBE": 3.31}], "agreement": {"margin": 0.03, "all methods but RPBE": {"on_each_member's_sign": {"agree": 2, "disagree": 0}, "on_each_pair's_order": {"agree": 0, "disagree": 0, "too_close_to_tell": 1}}, "all methods": {"on_each_member's_sign": {"agree": 2, "disagree": 0}, "on_each_pair's_order": {"agree": 0, "disagree": 0, "too_close_to_tell": 1}}, "HSE06-D3(BJ) against r²SCAN+rVV10": {"on_each_member's_sign": {"agree": 2, "disagree": 0}, "on_each_pair's_order": {"agree": 0, "disagree": 0, "too_close_to_tell": 1}, "mean_difference": -0.02, "mean_absolute_difference_as_percent_of_the_mean_size": 0.5, "mean_absolute_difference_in_changes_between_members_as_percent_of_their_mean_size": null}, "rev-vdW-DF2 against r²SCAN+rVV10": {"on_each_member's_sign": {"agree": 2, "disagree": 0}, "on_each_pair's_order": {"agree": 0, "disagree": 0, "too_close_to_tell": 1}, "mean_difference": -0.7, "mean_absolute_difference_as_percent_of_the_mean_size": 16.2, "mean_absolute_difference_in_changes_between_members_as_percent_of_their_mean_size": null}, "RPBE against r²SCAN+rVV10": {"on_each_member's_sign": {"agree": 2, "disagree": 0}, "on_each_pair's_order": {"agree": 0, "disagree": 0, "too_close_to_tell": 1}, "mean_difference": -1.03, "mean_absolute_difference_as_percent_of_the_mean_size": 23.7, "mean_absolute_difference_in_changes_between_members_as_percent_of_their_mean_size": null}}}, {"quantity": "the reaction energy, in eV", "methods_and_checks": ["Plane-wave PAW DFT on slabs in VASP 6.6.1, with no zero-point terms. A learned potential proposed the structures, r²SCAN+rVV10 converged them, and any other method is a single point on those. Against seven measured activation energies of eliminations from silanes, halodisilanes and germanes in the gas, r²SCAN+rVV10 with zero-point terms was off by 0.18 eV on average (8%), and missed our mark on the changes between like reactions (0.28 eV off, or about 100% of their mean size). On those molecules ωB97M-V (7%) and CCSD(T) (5%) met our marks. Taking SiF₂, SiCl₂, GeCl₂ or GeBr₂ out of a whole dimer on a perfect (100) terrace needed about twice the energy that their measured desorption temperatures imply (2.1 eV or 93% more, for an assumed prefactor of 10¹⁴ per second), which missed our mark, so a real face probably loses them by another route. These checks, and any counts of repeated searches, are from calculations in our DFT code, another code. The quickest 26 of 28 steps that were searched afresh in both codes had the same sort of outcome, though in one a search found only a part of the path. Their r²SCAN+rVV10 barriers and other energies differed by a mean 0.018 eV (under 2%), and by at most 0.05 eV but for two reaction energies (0.13 and 0.28 eV), whose searches probably found different products. The other 2 weren't compared. RPBE has no dispersion term, so can put a state that dispersion binds, as it does a large adsorbed molecule, far too high. The methods' agreement is therefore also counted without it. One dopant atom in so small a slab is very heavy doping (about 2% of its Si atoms), with no depletion layer. Where its carrier leaves the band for the reacting site, the k-mesh is coarse: in our DFT code a finer one lowered two such barriers on B-doped Si by 0.09 eV (6%). "], "members": [{"member": "As", "note": "Its own record lists a doubt.", "r²SCAN+rVV10": 4.32, "HSE06-D3(BJ)": 4.3, "rev-vdW-DF2": 3.62, "RPBE": 3.14}, {"member": "P", "note": "Its own record lists a doubt. It's to the lowest product found. The path's own is +4.32 eV in r²SCAN+rVV10.", "r²SCAN+rVV10": 4.27, "HSE06-D3(BJ)": 4.24, "rev-vdW-DF2": 3.61, "RPBE": 3.09}], "agreement": {"margin": 0.03, "all methods but RPBE": {"on_each_member's_sign": {"agree": 2, "disagree": 0}, "on_each_pair's_order": {"agree": 0, "disagree": 0, "too_close_to_tell": 1}}, "all methods": {"on_each_member's_sign": {"agree": 2, "disagree": 0}, "on_each_pair's_order": {"agree": 0, "disagree": 0, "too_close_to_tell": 1}}, "HSE06-D3(BJ) against r²SCAN+rVV10": {"on_each_member's_sign": {"agree": 2, "disagree": 0}, "on_each_pair's_order": {"agree": 1, "disagree": 0}, "mean_difference": -0.025, "mean_absolute_difference_as_percent_of_the_mean_size": 0.6, "mean_absolute_difference_in_changes_between_members_as_percent_of_their_mean_size": 20.0}, "rev-vdW-DF2 against r²SCAN+rVV10": {"on_each_member's_sign": {"agree": 2, "disagree": 0}, "on_each_pair's_order": {"agree": 0, "disagree": 0, "too_close_to_tell": 1}, "mean_difference": -0.68, "mean_absolute_difference_as_percent_of_the_mean_size": 15.8, "mean_absolute_difference_in_changes_between_members_as_percent_of_their_mean_size": 80.0}, "RPBE against r²SCAN+rVV10": {"on_each_member's_sign": {"agree": 2, "disagree": 0}, "on_each_pair's_order": {"agree": 1, "disagree": 0}, "mean_difference": -1.18, "mean_absolute_difference_as_percent_of_the_mean_size": 27.5, "mean_absolute_difference_in_changes_between_members_as_percent_of_their_mean_size": 0.0}}}]}